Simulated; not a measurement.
{"formula": "Mg2Te2O7", "space_group": "Cm", "property": "point defect", "of": {"defect": "O vacancy", "site": ["O", "4b", 0.386, 0.1922, 0.6793]}, "method": {"name": "HSE06 supercell at one k-point, with the atoms held where r²SCAN left them after a search in PBEsol, and corrected for its size", "program": "VASP 6.6.1, with our DFT code for the band gap and the permittivities, and pydefect 0.10.1 for the correction", "known_error": "Seven anion vacancies' levels were 0.5 eV from measured ones on average."}, "notes": ["The remaining notes are on the crystal's structure and ground state.", "The gap in r²SCAN is typically 20 to 30% too narrow, by our tests."], "caution": "Some of these results are doubtful; see the notes after them.", "structure": {"cell": {"a": 6.773, "b": 8.132, "c": 5.298, "beta": 96.07}, "sites": [["Mg", "4b", 0, 0.1984, 0], ["Te", "2a", 0.2654, 0, 0.567], ["Te", "2a", 0.7218, 0, 0.371], ["O", "2a", 0.0524, 0, 0.3054], ["O", "2a", 0.0801, 0, 0.8094], ["O", "2a", 0.4293, 0, 0.2801], ["O", "4b", 0.2349, 0.3285, 0.1356], ["O", "4b", 0.386, 0.1922, 0.6793]], "relaxed_in": "r²SCAN", "starting_structure": "a calculated one from the Alexandria database"}, "values": {"host_band_gap_eV": 4.49, "stable_charges": null, "transition_levels": [{"charges": "+2/0", "above_valence_band_eV": 1.85, "below_conduction_band_eV": 2.64}, {"charges": "0/-2", "above_valence_band_eV": null, "below_conduction_band_eV": null}]}, "ground_state": {"method": "r²SCAN", "program": "our DFT code", "energy_above_hull_meV_per_atom": 59, "magnetic_order": "none"}, "notes_on_the_results": {"notes": ["From another starting structure this defect rearranged the whole cell, so a lower form exists, its energies are upper limits, and its levels may be wrong.", "Charges from +2 to −2 were calculated, in a supercell of 66 atoms whose images lie 9.7 Å apart. There, at one mean-value k-point, away from Γ, VASP relaxed 19 defect structures with PBEsol, and then, with r²SCAN, the best at each charge that the defect held. A relaxation stops, often at its first step in the second functional, once it is predicted to gain under 4 meV more in the first or 8 meV in the second, and that gain is counted. One that runs out of steps may have up to 50 meV left. The size correction (after Kumagai and Oba) uses a static permittivity of 6.9 to 15.8 by axis. Of three sites it is on the one that is lowest at a charge of 0, by 0.31 and 2.16 eV in PBEsol. Its other charges were started only there, and on another site its levels may differ. Of the five sites that O has, only three were calculated.", "VASP then ran HSE06 on five of the defect's structures and on the perfect cell, with the atoms held. Those are the states that were stable in r²SCAN or might become so, and the hybrid hasn't tested any other charge. The valence-band top is the perfect cell's highest level, moved by r²SCAN's step from its k-point to the true top, and the gap of 4.5 eV is HSE06's by our DFT code. These values leave out spin–orbit coupling, which hardly changes the ground state's gap.", "The study in r²SCAN has these doubts. At a charge of −2, but for the move of the conduction-band bottom to HSE06's, electrons are bound hardly more deeply than in the perfect crystal, if at all, and may lie on the host. So that charge isn't counted. Whether a charge more negative than 0 is stable isn't known, since that turns on an energy that this method can't give. The hybrid ran only on its structures, so a level beside a charge of −2 isn't settled here either.", "As the Fermi level rises through the gap, the defect's charge seems to go from +2 to 0, then −2. (+2/0) lies 1.85 eV above the valence-band top and 2.64 eV below the conduction-band bottom. It takes more than one electron at once (negative U), and there the charge +1 lies 0.50 eV higher. (0/−2) isn't settled, and came out 3.48 eV above the valence-band top and 1.01 eV below the conduction-band bottom. It takes more than one electron at once (negative U), and there the charge −1 lies 0.27 eV higher.", "Counting from the valence-band top, the study from r²SCAN's energies, in the same gap, has (+2/0) at 1.83 eV; (0/−2) at 3.47 eV. Not all of that study's levels are settled.", "At a charge of 0, its nearest Te (at first 1.83 Å away) moves about 0.25 Å inwards, and its nearest Mg (at first 2.00 Å away) moves about 0.25 Å outwards. At a charge of −2, its nearest Te (at first 1.83 Å away) moves about 0.2 Å inwards, and its nearest Mg (at first 2.00 Å away) moves about 0.3 Å outwards. At a charge of +2, one O atom nearby moves 2.5 Å, into the empty site (so that the vacancy is then on that atom's site), and then has 1 Te at 1.81 Å and 1 Mg at 2.07 Å.", "At a charge of −1, HSE06 leaves a force of 0.8 eV/Å, net of any in the perfect cell, on an atom of a localised state that misses being stable by 0.27 eV, so that state might gain up to some tenths of an eV by relaxing.", "At a charge of +2 the vacancy has moved from the site that is named to a neighbouring one, which may be of another kind. Only the nearest neighbours are listed, so longer bonds may be left out.", "HSE06 often makes so wide a gap too narrow, by a few tenths of an eV or, in the widest, by over 2 eV, so levels may lie further from one edge or both than is given, and one just inside the true gap may be missed.", "The remark that a lower form exists rests on a run at a charge of −4, beyond the charges that were calculated here. So a further charge may be stable, but that doesn't show a lower form at any of these."]}, "run_times": {"this_property": ["Our DFT code, r²SCAN single point (11 atoms, 75 k-points): 12 s on 4 vCPUs (Intel Xeon).", "Our DFT code, HSE06 single point with band energies (11 atoms, 42 k-points, bands at 1 k-point): 25 s on 16 vCPUs (AMD EPYC).", "Our DFT code, r²SCAN single point with band energies (11 atoms, 144 k-points, bands at 4 k-points): 15 s on 4 vCPUs (Intel Xeon).", "Our DFT code, r²SCAN DFPT Γ-point phonons, permittivity and Born charges with their ground state (11 atoms, 75 k-points, further k-points of its own for the field's response): 18 s on 16 vCPUs (AMD EPYC).", "pydefect, finite-size charge corrections, 20 runs: 2 to 3 s each on 4 vCPUs, summing to 41 s.", "Its runs, timed or not, include those on the perfect crystal, and the semilocal search for the defect's structures."]}}